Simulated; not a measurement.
{"formula": "Mo2AlGe3", "space_group": "P1", "property": "relaxed structure and formation energy", "method": {"name": "r²SCAN", "program": "dft", "known_error": "On alloys and other crystals with few anions or none in our tests, it missed measured formation enthalpies by 0.05 eV per atom and volumes by 1.5% on average. Its competing phases and elements may have used any of our builds. Put on one zero, their energies agreed within 0.13 meV per atom in nine of ten, but about one magnetic run in fifty ended in another state."}, "notes": ["A learned potential took the relaxation's first steps, and DFT finished it. No distortion of lower symmetry was looked for, except any that an order of spins or orbitals brings, so the crystal may be unstable against one.", "The hull is built from a list of measured and predicted phases of these elements, in the same method. Most of those were relaxed by a learned potential and then loosely by DFT, which in a few left the potential's cell as it was.", "In our tests the cohesive energies of 22 transition metals missed by 0.4 eV per atom on average, and a compound carries its elements' errors in proportion.", "The states at the Fermi level are averaged over about 0.1 eV.", "A label such as Mo1 counts that element's sites, in the structure's order.", "The formation energy is relative to bcc Mo, fcc Al and diamond Ge.", "Our list of phases has no other structure of this formula, so none was compared.", "The relaxed crystal is itself among the listed phases, one from the Materials Project."], "structure": {"cell": {"a": 4.816, "b": 4.818, "c": 13.39, "alpha": 90.01, "beta": 90.24, "gamma": 119.98}, "sites": [["Mo", "1a", 0, 0, 0], ["Mo", "1a", -0.0009, 0.9955, 0.4964], ["Mo", "1a", 0.4988, 0.4967, 0.3363], ["Mo", "1a", 0.5009, 0.4981, 0.8367], ["Mo", "1a", 0.9979, 0.4966, 0.6631], ["Mo", "1a", 0.998, 0.5002, 0.1666], ["Al", "1a", 0.171, 0.8308, 0.8322], ["Al", "1a", 0.6604, 0.8332, 0.1658], ["Al", "1a", 0.6638, 0.831, 0.6683], ["Ge", "1a", 0.1689, 0.8314, 0.332], ["Ge", "1a", 0.3263, 0.1607, 0.6694], ["Ge", "1a", 0.3324, 0.1709, 0.166], ["Ge", "1a", 0.3384, 0.6795, 0.9996], ["Ge", "1a", 0.3415, 0.6733, 0.5022], ["Ge", "1a", 0.6604, 0.3233, 0.5015], ["Ge", "1a", 0.6688, 0.331, 0.9993], ["Ge", "1a", 0.8246, 0.1583, 0.3311], ["Ge", "1a", 0.833, 0.1623, 0.8307]], "relaxed_in": "r²SCAN", "before_relaxation": {"source": "a calculated one from the Materials Project", "space_group": "P1", "cell": {"a": 4.817, "b": 4.818, "c": 13.388, "alpha": 90, "beta": 90.26, "gamma": 119.98}, "sites": [["Mo", "1a", 0, 0, 0], ["Mo", "1a", 0.0002, 0.9968, 0.4964], ["Mo", "1a", 0.4995, 0.4974, 0.3362], ["Mo", "1a", 0.5012, 0.4989, 0.8366], ["Mo", "1a", 0.999, 0.4979, 0.6631], ["Mo", "1a", 0.9986, 0.5002, 0.1667], ["Al", "1a", 0.171, 0.8317, 0.8323], ["Al", "1a", 0.6613, 0.833, 0.1657], ["Al", "1a", 0.665, 0.8322, 0.6683], ["Ge", "1a", 0.1697, 0.8321, 0.332], ["Ge", "1a", 0.3276, 0.1614, 0.6695], ["Ge", "1a", 0.3333, 0.1704, 0.166], ["Ge", "1a", 0.3383, 0.6793, 0.9996], ["Ge", "1a", 0.3427, 0.6747, 0.5022], ["Ge", "1a", 0.6616, 0.3248, 0.5015], ["Ge", "1a", 0.6686, 0.3306, 0.9992], ["Ge", "1a", 0.8251, 0.1587, 0.331], ["Ge", "1a", 0.8326, 0.1626, 0.8307]]}}, "values": {"formation_energy_eV_per_atom": -0.188, "energy_above_hull_meV_per_atom": 16, "cohesive_energy_eV_per_atom": 4.6, "band_gap_eV": 0.0, "states_at_fermi_level_per_eV_per_atom": 0.31, "unenhanced_sommerfeld_coefficient_mJ_per_K2_per_mol_of_atoms": 0.72, "density_g_per_cm3": 8.09, "volume_Å3_per_atom": 14.95, "magnetic_order": "none", "dimensions_of_bonding": 3, "is_polar": true, "nearest_neighbours_Å": {"Al–Ge": 2.57, "Mo–Ge": 2.58}, "neighbours": {"Mo1": "8 Ge at 2.61 to 2.84 Å, 2 Al at 2.64 and 2.66 Å and 4 Mo at 3.25 to 3.29 Å", "Mo2 and Mo3": "9 Ge at 2.61 to 2.83 Å, 1 Al at 2.68 to 2.70 Å and 4 Mo at 3.22 to 3.31 Å", "Mo4 and Mo5": "6 Ge at 2.58 to 2.80 Å, 4 Al at 2.65 to 2.80 Å and 4 Mo at 3.25 to 3.35 Å", "Mo6": "7 Ge at 2.61 to 2.80 Å, 3 Al (1 at 2.76, 1 at 2.78 and 1 at 2.80 Å) and 4 Mo (1 at 3.28, 1 at 3.29 and 2 at 3.31 Å)", "Al1, Al2 and Al3": "5 Ge at 2.57 to 2.80 Å and 5 Mo at 2.64 to 2.80 Å", "Ge1, Ge6 and Ge7": "5 Mo at 2.58 to 2.81 Å and 5 Ge at 2.64 to 2.84 Å", "Ge2 and Ge9": "4 Al at 2.57 to 2.80 Å, 5 Mo at 2.64 to 2.80 Å and 1 Ge at 2.65 Å", "Ge3": "5 Mo at 2.61 to 2.80 Å, 2 Ge at 2.64 Å and 3 Al (1 at 2.76, 1 at 2.78 and 1 at 2.80 Å)", "Ge4": "2 Al at 2.59 and 2.60 Å, 5 Mo at 2.61 to 2.84 Å and 3 Ge (1 at 2.72, 1 at 2.79 and 1 at 2.83 Å)", "Ge5 and Ge8": "5 Mo at 2.59 to 2.83 Å, 1 Al at 2.59 Å and 4 Ge at 2.66 to 2.84 Å"}, "shortest_distances_of_other_pairs_Å": {"Al–Al": 3.24}, "lowest_mixture_of_other_formulas": [{"formula": "MoGe2", "space_group": "Pnma", "share_of_atoms": 0.5, "formation_energy_eV_per_atom": -0.144, "structure_is_from": "the Materials Project"}, {"formula": "MoAlGe", "space_group": "P3_212", "share_of_atoms": 0.5, "formation_energy_eV_per_atom": -0.264, "structure_is_from": "the Materials Project"}], "energy_above_that_mixture_meV_per_atom": 16}, "notes_on_the_results": {"notes": ["No lower state came from starting with parallel or opposed spins."]}, "run_times": {"relaxation_and_ground_state": ["The learned potential PET-MAD, first guess at the structure, which DFT may not use (18 atoms): 13 s on 4 vCPUs (AMD EPYC).", "r²SCAN single point, 15 runs: from 14 s (18 atoms, 40 k-points, spin-polarised) to 73 s (18 atoms, 160 k-points, spin-polarised, light settings) on 16 vCPUs, summing to 8.6 min.", "r²SCAN relaxation (18 atoms, 160 k-points, 6 steps): 44 s on 16 vCPUs (Intel Xeon).", "r²SCAN single point with band energies (18 atoms, 192 k-points, bands at 452 k-points): 95 s on 16 vCPUs (AMD EPYC).", "Together these used 2.9 vCPU-hours."]}}